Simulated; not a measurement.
{"series": "Responses to fields and strains: ZrO2 with 6 X on cation sites, in a cell of 32 formula units, stress-free", "what_changes": "the element X", "about": "These values are gathered from the members' own records, and the series may have further members that aren't given here. A pair of members is compared in the methods that have both. The methods disagree on it if two put it in opposite orders, each by more than any stated margin, and it's otherwise too close to tell if one is within that margin. Signs are counted likewise. A percentage is null where the mean size is within the margin. Agreement between methods doesn't show that they're right.", "quantities": [{"quantity": "the polar phase's mean static permittivity", "methods_and_checks": ["DFT, for one domain at 0 K, from structures that the learned potential PET-MAD proposed. Each functional has its own relaxations. Against measurements, the static permittivity of stress-free cells in r²SCAN+rVV10 had errors of −31 to +145% (8 values) in HfO2 and its alloys and −11 to +27% (6 values) in ZrO2 and its alloys."], "members": [{"member": "Si", "note": "No value in r²SCAN+rVV10. It relaxed to a structure nearer to the tetragonal phase."}, {"member": "Ge", "note": "No value in r²SCAN+rVV10. It relaxed to a structure nearer to the tetragonal phase."}, {"member": "Ce", "r²SCAN+rVV10": 30.8, "r²SCAN": 31.5, "PBEsol": 32.5, "LDA": 32.1, "HSE06": 30.2}, {"member": "Ti", "r²SCAN+rVV10": 34.8, "r²SCAN": 33.2, "PBEsol": 34.4, "LDA": 30.1, "HSE06": 31.4}, {"member": "Sn", "r²SCAN+rVV10": 25.0, "r²SCAN": 25.3, "PBEsol": 26.4, "LDA": 24.6, "HSE06": 24.9}], "agreement": {"margin": 0.3, "all methods": {"on_each_member's_sign": {"agree": 3, "disagree": 0}, "on_each_pair's_order": {"agree": 2, "disagree": 1}}, "r²SCAN against r²SCAN+rVV10": {"on_each_member's_sign": {"agree": 3, "disagree": 0}, "on_each_pair's_order": {"agree": 3, "disagree": 0}, "mean_difference": -0.2, "mean_absolute_difference_as_percent_of_the_mean_size": 2.9, "mean_absolute_difference_in_changes_between_members_as_percent_of_their_mean_size": 23.5}, "PBEsol against r²SCAN+rVV10": {"on_each_member's_sign": {"agree": 3, "disagree": 0}, "on_each_pair's_order": {"agree": 3, "disagree": 0}, "mean_difference": 0.9, "mean_absolute_difference_as_percent_of_the_mean_size": 3.9, "mean_absolute_difference_in_changes_between_members_as_percent_of_their_mean_size": 21.4}, "LDA against r²SCAN+rVV10": {"on_each_member's_sign": {"agree": 3, "disagree": 0}, "on_each_pair's_order": {"agree": 2, "disagree": 1}, "mean_difference": -1.27, "mean_absolute_difference_as_percent_of_the_mean_size": 7.1, "mean_absolute_difference_in_changes_between_members_as_percent_of_their_mean_size": 61.2}, "HSE06 against r²SCAN+rVV10": {"on_each_member's_sign": {"agree": 3, "disagree": 0}, "on_each_pair's_order": {"agree": 3, "disagree": 0}, "mean_difference": -1.37, "mean_absolute_difference_as_percent_of_the_mean_size": 4.5, "mean_absolute_difference_in_changes_between_members_as_percent_of_their_mean_size": 33.7}}}, {"quantity": "the polar phase's e33, in C/m²", "methods_and_checks": ["DFT, for one domain at 0 K, from structures that the learned potential PET-MAD proposed. Each functional has its own relaxations. Signs are for an axis along the polarisation, as counted from the fluorite structure. This quantity wasn't checked against measurements in HfO2 or ZrO2."], "members": [{"member": "Si", "note": "No value in r²SCAN+rVV10. It relaxed to a structure nearer to the tetragonal phase."}, {"member": "Ge", "note": "No value in r²SCAN+rVV10. It relaxed to a structure nearer to the tetragonal phase."}, {"member": "Ce", "r²SCAN+rVV10": -1.64, "r²SCAN": -1.34, "PBEsol": -1.27, "LDA": -1.3, "HSE06": -1.17}, {"member": "Ti", "r²SCAN+rVV10": -3.53, "r²SCAN": -2.42, "PBEsol": -2.81, "LDA": -2.21, "HSE06": -2.2}, {"member": "Sn", "r²SCAN+rVV10": -2.83, "r²SCAN": -2.44, "PBEsol": -2.65, "LDA": -2.64, "HSE06": -2.52}], "agreement": {"margin": 0.015, "all methods": {"on_each_member's_sign": {"agree": 3, "disagree": 0}, "on_each_pair's_order": {"agree": 2, "disagree": 1}}, "r²SCAN against r²SCAN+rVV10": {"on_each_member's_sign": {"agree": 3, "disagree": 0}, "on_each_pair's_order": {"agree": 2, "disagree": 1}, "mean_difference": 0.6, "mean_absolute_difference_as_percent_of_the_mean_size": 22.5, "mean_absolute_difference_in_changes_between_members_as_percent_of_their_mean_size": 42.9}, "PBEsol against r²SCAN+rVV10": {"on_each_member's_sign": {"agree": 3, "disagree": 0}, "on_each_pair's_order": {"agree": 3, "disagree": 0}, "mean_difference": 0.423, "mean_absolute_difference_as_percent_of_the_mean_size": 15.9, "mean_absolute_difference_in_changes_between_members_as_percent_of_their_mean_size": 28.6}, "LDA against r²SCAN+rVV10": {"on_each_member's_sign": {"agree": 3, "disagree": 0}, "on_each_pair's_order": {"agree": 2, "disagree": 1}, "mean_difference": 0.617, "mean_absolute_difference_as_percent_of_the_mean_size": 23.1, "mean_absolute_difference_in_changes_between_members_as_percent_of_their_mean_size": 59.8}, "HSE06 against r²SCAN+rVV10": {"on_each_member's_sign": {"agree": 3, "disagree": 0}, "on_each_pair's_order": {"agree": 2, "disagree": 1}, "mean_difference": 0.703, "mean_absolute_difference_as_percent_of_the_mean_size": 26.4, "mean_absolute_difference_in_changes_between_members_as_percent_of_their_mean_size": 54.0}}}, {"quantity": "the polar phase's d33 with its plane clamped, in pm/V", "methods_and_checks": ["DFT, for one domain at 0 K, from structures that the learned potential PET-MAD proposed. Each functional has its own relaxations. Signs are for an axis along the polarisation, as counted from the fluorite structure. This quantity wasn't checked against measurements in HfO2 or ZrO2."], "members": [{"member": "Si", "note": "No value in r²SCAN+rVV10. It relaxed to a structure nearer to the tetragonal phase."}, {"member": "Ge", "note": "No value in r²SCAN+rVV10. It relaxed to a structure nearer to the tetragonal phase."}, {"member": "Ce", "r²SCAN+rVV10": -4.36, "r²SCAN": -3.55, "PBEsol": -3.41, "LDA": -3.29, "HSE06": -2.96}, {"member": "Ti", "note": "Its own record lists a doubt. The polar phase's softest strain has a modulus of 45 GPa in r²SCAN+rVV10, 39 GPa in r²SCAN, 52 GPa in PBEsol, 73 GPa in LDA and 24 GPa in HSE06, so the constants d that involve it are uncertain.", "r²SCAN+rVV10": -11.59, "r²SCAN": -7.09, "PBEsol": -9.25, "LDA": -6.34, "HSE06": -6.36}, {"member": "Sn", "note": "Its own record lists a doubt. The polar phase's softest strain has a modulus of 60 GPa in r²SCAN+rVV10, 49 GPa in r²SCAN, 58 GPa in PBEsol, 73 GPa in LDA and 37 GPa in HSE06, so the constants d that involve it are uncertain.", "r²SCAN+rVV10": -8.47, "r²SCAN": -7.14, "PBEsol": -8.14, "LDA": -7.68, "HSE06": -7.38}], "agreement": {"margin": 0.05, "all methods": {"on_each_member's_sign": {"agree": 3, "disagree": 0}, "on_each_pair's_order": {"agree": 2, "disagree": 1}}, "r²SCAN against r²SCAN+rVV10": {"on_each_member's_sign": {"agree": 3, "disagree": 0}, "on_each_pair's_order": {"agree": 2, "disagree": 0, "too_close_to_tell": 1}, "mean_difference": 2.21, "mean_absolute_difference_as_percent_of_the_mean_size": 27.2, "mean_absolute_difference_in_changes_between_members_as_percent_of_their_mean_size": 51.0}, "PBEsol against r²SCAN+rVV10": {"on_each_member's_sign": {"agree": 3, "disagree": 0}, "on_each_pair's_order": {"agree": 3, "disagree": 0}, "mean_difference": 1.21, "mean_absolute_difference_as_percent_of_the_mean_size": 14.8, "mean_absolute_difference_in_changes_between_members_as_percent_of_their_mean_size": 27.8}, "LDA against r²SCAN+rVV10": {"on_each_member's_sign": {"agree": 3, "disagree": 0}, "on_each_pair's_order": {"agree": 2, "disagree": 1}, "mean_difference": 2.37, "mean_absolute_difference_as_percent_of_the_mean_size": 29.1, "mean_absolute_difference_in_changes_between_members_as_percent_of_their_mean_size": 61.7}, "HSE06 against r²SCAN+rVV10": {"on_each_member's_sign": {"agree": 3, "disagree": 0}, "on_each_pair's_order": {"agree": 2, "disagree": 1}, "mean_difference": 2.57, "mean_absolute_difference_as_percent_of_the_mean_size": 31.6, "mean_absolute_difference_in_changes_between_members_as_percent_of_their_mean_size": 57.3}}}, {"quantity": "the tetragonal phase's mean static permittivity", "methods_and_checks": ["DFT, for one domain at 0 K, from structures that the learned potential PET-MAD proposed. Each functional has its own relaxations. Against measurements, the static permittivity of stress-free cells in r²SCAN+rVV10 had errors of −31 to +145% (8 values) in HfO2 and its alloys and −11 to +27% (6 values) in ZrO2 and its alloys."], "members": [{"member": "Si", "note": "In every method the tetragonal cell has distorted with the cell's own period, and only 35 to 54% of the Hf and Zr that could have eight bonds keep them. That can halve its permittivity.", "r²SCAN+rVV10": 25.3, "r²SCAN": 24.6, "PBEsol": 28.1, "LDA": 26.2, "HSE06": 22.8}, {"member": "Ge", "note": "In r²SCAN and HSE06 the tetragonal cell has distorted with the cell's own period, and only 50 to 69% of the Hf and Zr that could have eight bonds keep them. That can halve its permittivity. The other methods are in a less distorted form. The tetragonal phase's atoms moved further after its cell was relaxed, which leaves a stress of 0.8 GPa in r²SCAN.", "r²SCAN+rVV10": 30.8, "r²SCAN": 31.6, "PBEsol": 33.6, "LDA": 31.7, "HSE06": 27.7}, {"member": "Ce", "r²SCAN+rVV10": 45.0, "r²SCAN": 51.7, "PBEsol": 46.4, "LDA": 37.0, "HSE06": 49.7}, {"member": "Ti", "note": "In r²SCAN+rVV10, r²SCAN, PBEsol and HSE06 the tetragonal cell has distorted with the cell's own period, and only 23 to 62% of the Hf and Zr that could have eight bonds keep them. That can halve its permittivity. The other methods are in a less distorted form.", "r²SCAN+rVV10": 41.4, "r²SCAN": 40.4, "PBEsol": 43.0, "LDA": 44.7, "HSE06": 31.7}, {"member": "Sn", "note": "In r²SCAN and HSE06 the tetragonal cell has distorted with the cell's own period, and only 69% of the Hf and Zr that could have eight bonds keep them. That can halve its permittivity. The other methods are in a less distorted form.", "r²SCAN+rVV10": 53.8, "r²SCAN": 56.8, "PBEsol": 66.1, "LDA": 50.8, "HSE06": 60.3}], "agreement": {"margin": 0.5, "all methods": {"on_each_member's_sign": {"agree": 5, "disagree": 0}, "on_each_pair's_order": {"agree": 9, "disagree": 1}}, "r²SCAN against r²SCAN+rVV10": {"on_each_member's_sign": {"agree": 5, "disagree": 0}, "on_each_pair's_order": {"agree": 10, "disagree": 0}, "mean_difference": 1.76, "mean_absolute_difference_as_percent_of_the_mean_size": 6.2, "mean_absolute_difference_in_changes_between_members_as_percent_of_their_mean_size": 26.8}, "PBEsol against r²SCAN+rVV10": {"on_each_member's_sign": {"agree": 5, "disagree": 0}, "on_each_pair's_order": {"agree": 10, "disagree": 0}, "mean_difference": 4.18, "mean_absolute_difference_as_percent_of_the_mean_size": 10.6, "mean_absolute_difference_in_changes_between_members_as_percent_of_their_mean_size": 32.3}, "LDA against r²SCAN+rVV10": {"on_each_member's_sign": {"agree": 5, "disagree": 0}, "on_each_pair's_order": {"agree": 9, "disagree": 1}, "mean_difference": -1.18, "mean_absolute_difference_as_percent_of_the_mean_size": 8.2, "mean_absolute_difference_in_changes_between_members_as_percent_of_their_mean_size": 37.2}, "HSE06 against r²SCAN+rVV10": {"on_each_member's_sign": {"agree": 5, "disagree": 0}, "on_each_pair's_order": {"agree": 10, "disagree": 0}, "mean_difference": -0.82, "mean_absolute_difference_as_percent_of_the_mean_size": 13.5, "mean_absolute_difference_in_changes_between_members_as_percent_of_their_mean_size": 56.5}}}, {"quantity": "the monoclinic phase's mean static permittivity", "methods_and_checks": ["DFT, for one domain at 0 K, from structures that the learned potential PET-MAD proposed. Each functional has its own relaxations. Against measurements, the static permittivity of stress-free cells in r²SCAN+rVV10 had errors of −31 to +145% (8 values) in HfO2 and its alloys and −11 to +27% (6 values) in ZrO2 and its alloys."], "members": [{"member": "Si", "note": "In r²SCAN+rVV10, r²SCAN and PBEsol the monoclinic cell lies 25 to 27% of the way from the pure phase to the polar phase, so its permittivity can be far from an undistorted one's. Of two searches for the stress-free monoclinic phase, before any neutral vacancy was added, the less distorted cell was kept, which lay 27% of the way to another phase or variant. The other, at 29%, was 6 meV per formula unit lower in r²SCAN+rVV10.", "r²SCAN+rVV10": 20.4, "r²SCAN": 20.6, "PBEsol": 20.7, "LDA": 19.3, "HSE06": 20.5}, {"member": "Ge", "note": "In r²SCAN+rVV10, r²SCAN, PBEsol and HSE06 the monoclinic cell lies 25 to 36% of the way from the pure phase to the polar phase or the tetragonal phase, so its permittivity can be far from an undistorted one's.", "r²SCAN+rVV10": 20.1, "r²SCAN": 19.7, "PBEsol": 20.7, "LDA": 20.4, "HSE06": 18.9}, {"member": "Ce", "note": "No value in r²SCAN+rVV10. It distorted past our own limits for counting it as that phase."}, {"member": "Ti", "r²SCAN+rVV10": 22.8, "r²SCAN": 23.4, "PBEsol": 23.3, "LDA": 22.1, "HSE06": 22.1}, {"member": "Sn", "r²SCAN+rVV10": 19.7, "r²SCAN": 20.1, "PBEsol": 20.7, "LDA": 19.4, "HSE06": 19.5}], "agreement": {"margin": 0.2, "all methods": {"on_each_member's_sign": {"agree": 4, "disagree": 0}, "on_each_pair's_order": {"agree": 3, "disagree": 2, "too_close_to_tell": 1}}, "r²SCAN against r²SCAN+rVV10": {"on_each_member's_sign": {"agree": 4, "disagree": 0}, "on_each_pair's_order": {"agree": 5, "disagree": 1}, "mean_difference": 0.2, "mean_absolute_difference_as_percent_of_the_mean_size": 1.9, "mean_absolute_difference_in_changes_between_members_as_percent_of_their_mean_size": 33.3}, "PBEsol against r²SCAN+rVV10": {"on_each_member's_sign": {"agree": 4, "disagree": 0}, "on_each_pair's_order": {"agree": 3, "disagree": 0, "too_close_to_tell": 3}, "mean_difference": 0.6, "mean_absolute_difference_as_percent_of_the_mean_size": 2.9, "mean_absolute_difference_in_changes_between_members_as_percent_of_their_mean_size": 22.9}, "LDA against r²SCAN+rVV10": {"on_each_member's_sign": {"agree": 4, "disagree": 0}, "on_each_pair's_order": {"agree": 4, "disagree": 1, "too_close_to_tell": 1}, "mean_difference": -0.45, "mean_absolute_difference_as_percent_of_the_mean_size": 2.9, "mean_absolute_difference_in_changes_between_members_as_percent_of_their_mean_size": 47.9}, "HSE06 against r²SCAN+rVV10": {"on_each_member's_sign": {"agree": 4, "disagree": 0}, "on_each_pair's_order": {"agree": 5, "disagree": 1}, "mean_difference": -0.5, "mean_absolute_difference_as_percent_of_the_mean_size": 2.7, "mean_absolute_difference_in_changes_between_members_as_percent_of_their_mean_size": 45.8}}}]}